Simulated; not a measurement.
{"formula": "Sr2Pd6SnP", "space_group": "R-3m", "property": "Bader charges", "method": {"name": "r²SCAN, with Bader's analysis of the density", "program": "our DFT code", "known_error": "In our tests on over 100 crystals, our DFT code's and VASP's mean charges of an element differed by 0.01 e in the median, and by about 0.3 e at most, in perchlorates, where our DFT code's match a calculation with all the electrons."}, "notes": ["A Bader charge is not an oxidation state: in a salt it's usually smaller, and in an alloy it also counts how the atoms share the space.", "Our own script averages the atoms' charges, and gives any maximum of the density on a bond between two like atoms of a non-metal or metalloid to those atoms.", "Electrons between the atoms, as in an electride, count as an atom's unless the density has a maximum there.", "The values leave out spin–orbit coupling."], "values": {"mean_charges_e": {"Sr": 1.46, "Pd": -0.52, "Sn": 0.29, "P": -0.06}, "mean_basin_volumes_Å3": {"Sr": 20.5, "Pd": 22.8, "Sn": 22.8, "P": 14.3}}, "structure": {"cell": {"a": 6.394, "c": 18.202}, "sites": [["Sr", "6c", 0, 0, 0.2743], ["Pd", "18h", 0.1456, 0.8544, 0.1137], ["Sn", "3a", 0, 0, 0], ["P", "3b", 0, 0, 0.5]], "relaxed_in": "r²SCAN", "starting_structure": "a calculated one from the Alexandria database"}, "ground_state": {"method": "r²SCAN", "program": "our DFT code", "energy_above_hull_meV_per_atom": 50, "magnetic_order": "none"}, "run_times": {"this_property": ["Our DFT code, r²SCAN single point with Bader charges (10 atoms, 448 k-points): 23 s on 4 vCPUs (AMD EPYC)."]}}